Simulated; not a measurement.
{"formula": "IrV3O9", "space_group": "C2/c", "property": "self-trapping of a carrier as a small polaron", "of": {"carrier": "electron"}, "method": {"name": "r²SCAN supercell at one k-point, searched from several distortions in PBEsol, with the carrier's self-interaction avoided by taking its energy from an orbital of the distorted, neutral cell and its forces from a run with a twentieth of it", "program": "VASP 6.6.1, with our DFT code for the permittivities", "known_error": "In 34 cases in oxides and halides, of which only three were free holes, it agreed with measurement on whether a carrier traps itself."}, "notes": ["A starting distortion around a single atom was calculated for V, and for no other element.", "Only a few of the crystal's bonds and sites were distorted, so a trap elsewhere isn't ruled out.", "The values leave out spin–orbit coupling."], "caution": "The crystal's structure or ground state is in some doubt; see the notes after the results.", "structure": {"cell": {"a": 14.072, "b": 6.981, "c": 10.053, "beta": 126}, "sites": [["Ir", "4c", 0.25, 0.25, 0], ["V", "4e", 0, 0.4746, 0.25], ["V", "8f", 0.1221, 0.1002, 0.1814], ["O", "4a", 0, 0, 0], ["O", "8f", 0.0732, 0.327, 0.1953], ["O", "8f", 0.1026, 0.3922, 0.9095], ["O", "8f", 0.1619, 0.0392, 0.8418], ["O", "8f", 0.2314, 0.1254, 0.1613]], "relaxed_in": "r²SCAN", "starting_structure": "a calculated one from the Alexandria database"}, "values": {"trapping_energy_eV": 0.0}, "ground_state": {"method": "r²SCAN", "program": "our DFT code", "energy_above_hull_meV_per_atom": 4, "magnetic_order": "none"}, "notes_on_the_results": {"notes": ["The supercell has 78 atoms, and its images lie 10.1 Å apart. In that cell, at one mean-value k-point, away from Γ, VASP relaxed three starting distortions with PBEsol, in which none bound the electron, and then the likeliest of them with r²SCAN. In r²SCAN, at that k-point, the undistorted cell's lowest empty orbital is 75% on V, 16% on Ir and 9% on O, counting only what lies within spheres about the atoms, which would miss much of it if it is s-like.", "No self-trapped electron was found. From the likeliest starting structure it spread too far to count as localised in both functionals, even when the forces that it exerts on the atoms were artificially increased. So the trapping energy is given as 0. A large polaron, wider than the cell, isn't ruled out.", "The remaining notes are on the crystal's structure and ground state.", "In our tests on compounds of Rh, Ir, Pd, Pt or Au with oxygen or a halogen, so narrow a gap in r²SCAN was typically 45 to 65% narrower than HSE06's, which may itself be too wide."]}, "run_times": {"this_property": ["Our DFT code, r²SCAN single point (26 atoms, 30 k-points): 15 s on 4 vCPUs (Intel Xeon).", "Our DFT code, r²SCAN DFPT Γ-point phonons, permittivity and Born charges with their ground state (26 atoms, 60 k-points, further k-points of its own for the field's response): 5.2 min on 16 vCPUs (Intel Xeon).", "pydefect, finite-size charge corrections, 2 runs: 2 to 4 s each on 4 vCPUs (AMD EPYC)."]}}